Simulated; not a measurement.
{"formula": "Ba2MgAg3Bi4", "space_group": "P-4m2", "property": "orbital make-up of the electronic states", "method": {"name": "r²SCAN+rVV10, with Löwdin's projections of the states", "program": "our DFT code", "known_error": "In our tests on 61 crystals, our DFT code and VASP agreed within 0.05 eV on a centre and 1 point on a share nine times in ten, but another choice of orbitals often changes a share by 10 to 60% of itself, and typically moves a centre by 0.1 eV, or by 0.3 for an early metal's d and 0.7 for a metal's p."}, "notes": ["Our DFT code projects the states on free atoms' orbitals, made orthogonal by Löwdin's method, and our own script averages over energy, so counts and shares are approximate.", "A shell's centre is the mean energy of the middle 80% of its filled states, over all its element's atoms, and its marks are the means around their 10% and 90% points. Its count includes its share of the bonds, so a formally empty shell has one too.", "Energies are from the Fermi level, and states are counted down to −12 eV, or −17 for Ba 5p, Bi 6s and Bi 6p. A shell may have gaps between its marks, so its centre is a mean and needn't be a level. Weight in a distant band can pull a mark far out, and the centre too.", "Densities of states are of both spins, and are converged to about 5%, except beside narrow peaks and in dips. Those at the Fermi level are averaged over about 0.1 eV, so beside a steep edge they take in its tail.", "The rest of the states lies in shells that aren't named, such as most elements' outer s, or in no orbital, as between the atoms. Most metals' empty p shells aren't projected on, so their neighbours' counts and shares take in part of that weight.", "The empty d shell of Ba is projected on for the shares, and not for the counts.", "The d shell of Ba is wide enough to take in part of the neighbours' states, so its weight at the Fermi level can be too high.", "These states are calculated without spin–orbit coupling, which would split Ba 5p and Bi 6p."], "values": {"filled_shells": {"Ba 5p": {"electrons_per_atom": 6.0, "centre_eV": -14.36, "lower_mark_eV": -14.5, "upper_mark_eV": -14.1}, "Ag 4d": {"electrons_per_atom": 9.9, "centre_eV": -5.08, "lower_mark_eV": -5.6, "upper_mark_eV": -4.1}, "Bi 6s": {"electrons_per_atom": 1.9, "centre_eV": -11.19, "lower_mark_eV": -12.1, "upper_mark_eV": -7.0}, "Bi 6p": {"electrons_per_atom": 4.2, "centre_eV": -2.68, "lower_mark_eV": -5.4, "upper_mark_eV": -0.8}}, "states_at_the_fermi_level_per_eV_per_atom": 0.11, "mean_states_per_eV_per_atom_in_ranges_from_the_fermi_level": {"−1.5 to 0 eV": 0.35, "−0.3 to 0 eV": 0.16, "0 to 0.3 eV": 0.1, "0 to 1.5 eV": 0.34}, "shares_at_the_fermi_level_percent": {"Bi 6p": 64, "Ba 5d": 16, "Ag 4d": 6, "Bi 6s": 6, "the rest": 8}, "states_at_the_fermi_level_per_eV_per_atom_of_its_element": {"Ba 5d": 0.089, "Ag 4d": 0.024, "Bi 6s": 0.017, "Bi 6p": 0.18}}, "structure": {"cell": {"a": 4.925, "c": 12.104}, "sites": [["Ba", "2g", 0, 0.5, 0.2562], ["Mg", "1a", 0, 0, 0], ["Ag", "1b", 0.5, 0.5, 0], ["Ag", "2g", 0, 0.5, 0.6326], ["Bi", "1c", 0.5, 0.5, 0.5], ["Bi", "1d", 0, 0, 0.5], ["Bi", "2g", 0, 0.5, 0.8641]], "relaxed_in": "r²SCAN+rVV10", "starting_structure": "a calculated one from the Alexandria database"}, "ground_state": {"method": "r²SCAN+rVV10", "program": "our DFT code", "energy_above_hull_meV_per_atom": 23, "magnetic_order": "none"}, "notes_on_the_results": {"notes": ["Within 1.5 eV of the Fermi level the density of states, per eV and atom and averaged over about 0.1 eV, is highest (0.75) at +1.15 eV. Within 1.5 eV of the Fermi level it is lowest (0.10) at +0.15 eV."]}, "run_times": {"this_property": ["Our DFT code, r²SCAN+rVV10 single point with density of states, 2 runs (10 atoms, 147 k-points, 1,014-point k-mesh for the density of states): 41 to 49 s each on 16 vCPUs (AMD EPYC).", "Of these, the runs added for the analysis of the shells (methods run: r²SCAN+rVV10) used 11 vCPU-minutes.", "Of these, the runs added for the analysis of the Fermi level (methods run: r²SCAN+rVV10) used 13 vCPU-minutes.", "A calculation may also rest on runs that weren't added for it."]}}